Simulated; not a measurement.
{"formula": "BaSrTiSe4", "space_group": "P2_1/m", "property": "spin–orbit splittings at the band edges", "method": {"name": "r²SCAN with spin–orbit coupling", "program": "dft", "known_error": "In our tests on 11 semiconductors with no atom heavier than tellurium, r²SCAN's split-off energies were typically 5% under the measured ones (in Carrier and Wei, arXiv:cond-mat/0403409), while its gaps are usually too narrow, and its spin splittings have had only one test against measurement (Sakano et al., arXiv:1205.3005)."}, "notes": ["The bands, and so the gap, were made self-consistent with spin–orbit coupling, with no atom moved.", "The crystal has an inversion, which with time reversal keeps every level twofold, so no band's spins are split.", "Coordinates of k are in the reciprocal axes of the conventional cell.", "The remaining notes are on the crystal's structure and ground state.", "The gap in r²SCAN+rVV10 is typically 20 to 30% too narrow, by our tests."], "values": {"r²SCAN_gap_without_the_coupling_eV": 2.06, "r²SCAN_gap_with_the_coupling_eV": 2.05, "valence_top_at": "near k = (0.33, 0, 0)", "conduction_bottom_at": "near k = (0.23, 0, 0.04)", "valence_spin_splitting_meV": 0, "valence_spin_splitting_coefficient_α_eV_Å": 0, "conduction_spin_splitting_meV": 0, "conduction_spin_splitting_coefficient_α_eV_Å": 0}, "structure": {"cell": {"a": 7.053, "b": 6.983, "c": 8.948, "beta": 108.31}, "sites": [["Ba", "2e", 0.2284, 0.25, 0.4305], ["Sr", "2e", 0.277, 0.25, 0.9502], ["Ti", "2e", 0.7198, 0.25, 0.8067], ["Se", "2e", 0.903, 0.25, 0.0767], ["Se", "2e", 0.9172, 0.25, 0.6339], ["Se", "4f", 0.4911, 0.5086, 0.7485]], "relaxed_in": "r²SCAN+rVV10", "starting_structure": "a calculated one from the Alexandria database"}, "ground_state": {"method": "r²SCAN+rVV10", "program": "dft", "energy_above_hull_meV_per_atom": 19, "magnetic_order": "none"}, "notes_on_the_results": {"notes": ["Without the coupling, neither edge is a threefold level that lies clear of the other bands, so no split-off energy is given."]}, "run_times": {"this_property": ["r²SCAN single point (14 atoms, 24 k-points): 15 s on 4 vCPUs (AMD EPYC).", "r²SCAN single point (14 atoms, 96 k-points): 12 s on 16 vCPUs (AMD EPYC).", "r²SCAN single point with band energies (14 atoms, 24 k-points, bands at 76 k-points): 18 s on 16 vCPUs (AMD EPYC).", "r²SCAN single point with band energies, 2 runs (14 atoms, 24 k-points): 15 s (bands at 13 k-points) and 20 s (bands at 22 k-points) on 4 vCPUs (AMD EPYC).", "r²SCAN+SOC single point with band energies (14 atoms, 24 k-points, with a search for the band edges over many further k-points): 43 s on 16 vCPUs (AMD EPYC).", "Together these used 23 vCPU-minutes."]}}